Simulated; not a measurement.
{"formula": "KBa4Sb3O", "space_group": "I4/mcm", "property": "refractive index and optical absorption", "method": {"name": "r²SCAN+rVV10 by independent particles, moved to HSE06's gap, without excitons, local fields, phonons or spin–orbit coupling", "program": "dft", "known_error": "In our tests on 54 crystals with direct gaps over 1.2 eV, it missed the refractive index measured below the gap by 3% on average, while Abbe numbers were about a quarter too high, and absorption near the edge was often only half the measured."}, "notes": ["Local fields, which are strong in a molecule or a molecular ion, would lower the index most along its bonds, and can halve the birefringence. If p, d or f levels of Sb form a band edge, spin–orbit coupling mixes them, which can brighten a weak or forbidden transition, though not one that parity forbids, and can shrink the spread between polarisations.", "The onsets share the error of HSE06's gap. In our tests on 150 semiconductors to which it gave 1 to 4 eV, HSE06 missed the measured gap by 0.3 eV on average, and was up to about 1 eV too narrow in ionic ones.", "Coordinates of k are in the reciprocal axes of the conventional cell.", "The remaining notes are on the crystal's structure and ground state.", "The gap in r²SCAN+rVV10 is typically 20 to 30% too narrow, by our tests."], "caution": "Some of these results are doubtful; see the notes after them.", "structure": {"cell": {"a": 8.839, "c": 16.552}, "sites": [["K", "4c", 0, 0, 0], ["Ba", "16l", 0.159, 0.659, 0.1546], ["Sb", "4a", 0, 0, 0.25], ["Sb", "8h", 0.3843, 0.8843, 0], ["O", "4b", 0, 0.5, 0.25]], "relaxed_in": "r²SCAN+rVV10", "starting_structure": "a calculated one from the Materials Project"}, "values": {"refractive_index_at_long_wavelengths": 2.67, "electronic_permittivity": 7.14, "refractive_index_at_589_nm": 3.21, "refractive_index_at_589_nm_by_polarisation": {"across c": 3.26, "along c": 3.1}, "birefringence_at_long_wavelengths": 0.077, "birefringence_at_589_nm": 0.155, "abbe_number": null, "onset_of_direct_absorption_at_1_per_μm_eV": 2.0, "onset_above_band_gap_eV": 0.36, "onset_of_direct_absorption_at_10_per_μm_eV": 2.4, "direct_absorption_at_589_nm_per_μm": 2.0, "efficiency_of_an_ideal_solar_cell_0.5_μm_thick_by_direct_absorption_percent": 21.0}, "ground_state": {"method": "r²SCAN+rVV10", "program": "dft", "energy_above_hull_meV_per_atom": 0, "magnetic_order": "none"}, "notes_on_the_results": {"notes": ["Every transition is moved up by 0.37 eV, which makes the least direct gap 1.70 eV, as in HSE06. The band gap in HSE06 is 1.64 eV, and without phonons nothing is absorbed between the two.", "The transition across r²SCAN+rVV10's least direct gap, at a point near k = (0.28, 0.28, 0), is weak: its Kane energy 2|p|²/m is 0.02 eV, as a mean over polarisations (0.03 across c and 0.00 along c). The first transition at that point whose mean Kane energy is 1 eV or more lies 1.36 eV higher.", "Some polarisation reaches 1 per μm at 1.85 eV, and at 2.01 eV all of them do, a spread of 0.16 eV. By axis, it is first reached at 1.85 eV across c and 2.01 eV along c. In between, the strongest absorption falls back to 1.2 per μm, at 2.00 eV.", "Up to 9 eV, the mean ε₂, smoothed, has a peak of 12 at 3.2 eV.", "Light of 589 nm lies above the direct gap, so the index there is the real part of a complex one, which we haven't tested and which can change fast with the wavelength. The mean index rises by 0.3530 from 656 to 486 nm, for an Abbe number of 6.3, which doesn't count, since the crystal absorbs at or near those wavelengths.", "Sunlight (AM1.5G) offers 24.4 mA/cm² above the band gap of 1.64 eV, of which a film 500 nm thick on a mirror, with no reflection at its front, absorbs 17.1 by direct transitions. With only the radiative loss of a perfect absorber with that gap, a film's efficiency would be 21.0%."]}, "run_times": {"this_property": ["HSE06 single point with band energies (18 atoms, 3×3×3 k-mesh, bands at 6 k-points): 40 s on 32 vCPUs (AMD EPYC).", "r²SCAN+rVV10 single point with independent-particle optics, 2 runs (18 atoms, 32 k-points): 80 s (1 k-point for the optics, 71 empty bands) and 24 min (150 empty bands) on 4 vCPUs (AMD EPYC).", "Together these used 2.0 vCPU-hours."]}}